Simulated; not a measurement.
{"formula": "Mn3Rh", "space_group": "I4/mmm", "property": "optical response and colour of a metal", "method": {"name": "r²SCAN", "program": "dft", "known_error": "In our tests on 21 metals, its reflectance near 633 nm missed the measured one by 4 percentage points in the median, but by 19 to 28 in copper, TiN and AuAl₂, and in an earlier test by 38 in VN."}, "notes": ["The spectrum is that of independent particles, without local fields or spin–orbit coupling. The free electrons' damping isn't calculated, but taken as 0.1 eV. The transitions between bands are smeared by 0.1 eV, and their lifetimes, which would smooth peaks and dips, are left out.", "A reflectance is a flat surface's at normal incidence, and the colour is that of its mirror reflection in daylight. They and ε are means over polarisations. The film is free-standing and has that mean ε, and the sunlight is AM1.5G. The sphere is far smaller than the wavelength, and a value for a range is a mean over photon energy.", "These are the figures of the magnetic order that is given, and can change much with that order. The plasma energy and colour can be far off if the moments are false. Its magnetic order, with its orbitals, has less symmetry than the structure, and so adds to any difference between polarisations. Domains, or warmth, would average that part out.", "The lowest plasmon is taken as the first energy at which ε₁ rises through zero with an ε₂ under 2, or under 5 if that zero is sharp. The strongest peak of energy loss can lie far higher. Over 8 eV ε₁ often grazes zero, so the plasmon can be many eV wide, and another zero could have counted. Its energy hasn't been tested against measurement.", "The remaining notes are on the crystal's structure and ground state.", "r²SCAN can give a metal moments that are too large, or that the real one lacks, and can choose the wrong order.", "r²SCAN's large moments on Mn made several metals' volumes over 5% too large in our tests."], "caution": "The crystal's structure or ground state is in some doubt; see the notes after the results.", "structure": {"cell": {"a": 3.839, "c": 15.272}, "sites": [["Mn", "4c", 0, 0.5, 0], ["Mn", "4d", 0, 0.5, 0.25], ["Mn", "4e", 0, 0, 0.1222], ["Rh", "4e", 0, 0, 0.3761]], "relaxed_in": "r²SCAN", "starting_structure": "a calculated one from the Alexandria database"}, "values": {"unscreened_plasma_energy_of_free_electrons_eV": 2.81, "least_unscreened_plasma_energy_over_polarisations_eV": 2.24, "polarisation_of_plasmon_and_onset": "across c", "lowest_plasmon_eV": 10.56, "interband_onset_eV": null, "reflectance_percent": {"450 nm": 56, "550 nm": 59, "633 nm": 59, "650 nm": 59}, "permittivity_at_633_nm": {"ε1": 3.2, "ε2": 30}, "interband_ε2": {"0.5 eV": 41, "0.75 eV": 34, "1 eV": 39, "1.25 eV": 34, "1.5 eV": 33, "2 eV": 29, "3 eV": 19, "5 eV": 7.7}, "colour_CIELAB": {"L*": 81, "a*": 0, "b*": 3, "C*": 3}, "sunlight_absorbed_by_an_opaque_piece_percent": 42, "daylight_through_a_10_nm_film_percent": 16, "width_of_hyperbolic_range_eV": 0.0, "absorption_of_a_small_sphere_in_water_um2_per_um3": {"400 to 700 nm": 11, "700 to 1350 nm": 3.5}, "mean_interband_ε2_from_800_to_2500_nm": 35}, "ground_state": {"method": "r²SCAN", "program": "dft", "energy_above_hull_meV_per_atom": 8, "magnetic_order": "ferrimagnetic"}, "notes_on_the_results": {"notes": ["The free electrons' plasma energy is 2.81 eV (3.1 across c and 2.2 along c). The plasmon is given for light polarised across c, where the crystal conducts best. That polarisation's ε₁ first rises through zero at 0.55 eV, but with an ε₂ of 40 that is too damped to count as a plasmon. The lowest zero that is sharp, or has little loss, is the plasmon at 10.56 eV.", "For light polarised across c, the ε₂ of the transitions between bands is already over 1 at 0.3 eV, the lowest energy that is looked at, so no onset is given. A clear window, in which it stays under 1 just above the plasmon, is looked for only where the plasmon lies under 5 eV.", "At 633 nm, by axis, ε is 7.1 + 30i across c and −4.5 + 30i along c. Depending on the polarisation, it reflects 57% across c and 63% along c, a contrast of 6 points.", "The absorption of a small sphere of it in water has no strong, clear peak between 0.5 and 5 eV, but rises to 67 μm² per μm³ by 5 eV. The sphere's plasmon needs ε₁ near −3.5 and a small ε₂.", "From 1.81 eV to 2.23 eV, ε₁ is negative for one polarisation and positive for another, and that is the widest of several such stretches. But to count as hyperbolic it has to be larger in size than ε₂ in both, and no such range is 0.05 eV wide. Within that stretch it comes nearest at 2.00 eV, where ε is 6.6 + 30i across c and −4.5 + 28i along c.", "The remaining notes are on the crystal's structure and ground state.", "The crystal lies 8 meV per atom above another structure of this formula, a measured one (COD 1523211) in space group Pm-3m.", "A non-collinear magnetic order, of which none was calculated, is likely to be lower.", "In its magnetic order, a distortion shifts atoms by up to 0.02 Å, which is averaged out in the structure that is given."]}, "run_times": {"this_property": ["r²SCAN single point with independent-particle optics (8 atoms, 784 k-points, 392-point k-mesh for the optics, 140 bands, k·p interpolation between the k-points, spin-polarised): 4.1 min on 4 vCPUs (AMD EPYC)."]}}